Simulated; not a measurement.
{"material": "amorphous SiO₂/largely crystalline HfO₂ with an oxide layer of 50% Eu and 50% Nb", "family": "dipole layers between amorphous silica and largely crystalline hafnia", "design": {"dopant": "Eu", "codopant": "Nb", "share": 50}, "added_cations_1e14_per_cm2": {"Eu": 3.63, "Nb": 3.63}, "method": "Learned potentials made this structure. NEP89 quenched the two films, and PET-MAD relaxed them, and then, with every mass set to 25 u, melted the middle of the stack at 5000 K, held it at 3200 K for 4.5 ps, cooled it to 1400 K in 9 ps and then to 100 K, and relaxed it. r²SCAN in VASP at 420 eV (PAW, Γ point, dipole correction) then relaxed it for up to 12 steps, towards 0.12 eV/Å. Atoms tagged 0 stayed where the potentials put them, and those tagged 2 moved as one body. A threshold shift is the vacuum step of a blank, which is the same stack with a layer of HfO₂, less this stack's. The learned potential is poor for open 4f shells, so it melted Y in place of Eu, and only the DFT relaxation tells the two apart. There Eu is trivalent, with its 4f electrons held in the core, so their levels are left out of the gap. Our DFT code has no PAW file of Eu, Gd or Yb with 4f in the core, so VASP calculated these cells. The undoped ones are our DFT code's.", "check_against_measurements": "This method missed its check: for six elements, differences between mean shifts were 0.32 V off, where 0.25 was allowed and predicting no change gives 0.44. That supports a large change's direction, and not its size. The other quantities are unchecked. No measured shift was compared for Eu. No measured shift was compared for Nb.", "limits": "There is no silicon channel, gate metal or fixed charge, and the layer was put at the interface by hand. The potentials have no explicit long-range electrostatics. PET-MAD's energies favour large dipoles more than r²SCAN's do, so it probably exaggerates differences between layers. The slab's free faces can set its gap. The melt's height is fixed by an assumed volume for each oxide, which the added thickness mostly repeats.", "note": "This is one small glass. Its step scatters from glass to glass by 0.6 to 1.2 V, depending on the layer, so only the mean of many is a prediction. A state's shares are of its weight inside VASP's PAW spheres, and another division would give other shares.", "zero_of_the_shifts": "The blank only adds HfO₂ to HfO₂, which should shift nothing, yet its vacuum step lies 0.26 ± 0.05 V from that of the stack with no layer, for an unknown cause. So the zero of these shifts is unsure by about that much, and those from the blank were mostly more negative than the measured ones. This layer's mean shift is negative from the blank and positive from the stack with no layer, so the calculation doesn't show which way it moves a threshold.", "threshold_shift_of_all_cells_V": {"mean": -0.213, "standard_error": 0.067, "cells": 127, "mean_from_the_stack_with_no_layer": 0.052}, "r2SCAN": {"vacuum_step_hafnia_less_silica_eV": -0.905, "slab_gap_eV": 3.401, "highest_filled_state_shares": {"O": 0.93, "Si": 0.0, "Hf": 0.05, "Nb": 0.01, "Eu": 0.01}, "lowest_empty_state_shares": {"O": 0.14, "Si": 0.0, "Hf": 0.03, "Nb": 0.76, "Eu": 0.06}, "threshold_shift_V": -0.588, "largest_force_left_eV_per_angstrom": 0.305, "dopants": {"Eu": {"effective_coordination_number": 5.2, "oxygen_bond_angstrom": 2.316, "share_of_its_oxygens_on_Si": 0.18, "share_of_its_oxygens_on_Hf": 0.41}, "Nb": {"effective_coordination_number": 4.67, "oxygen_bond_angstrom": 1.95, "share_of_its_oxygens_on_Si": 0.05, "share_of_its_oxygens_on_Hf": 0.55}}, "Si_O_Si_bridges": 47, "oxygens_on_one_Si": 3, "O_O_bonds": 0}, "HSE06_on_that_structure": {"slab_gap_eV": 4.454}, "structure_from_the_learned_potentials": {"cell_angstrom": [10.5, 10.5, 30.0], "elements": "O Si Si O O Si Si O O Si O O Si O O O O O Si O O O O O O O O O Si O O Si O O O Si Si O O O Si O O O Si O O Si O O Si Si Si O Si O O O O Si O O Si Si Si O Si Si O O O O Hf Hf O Hf Hf O O O Hf Hf O O O O O O O O O O Hf O O O Hf Hf Hf O O O O O O Hf O Hf O O O O O O O O O Hf Hf Hf O O O Hf O O O Hf O O Hf Hf Hf O O Hf O O Hf O O Hf O Hf O O O Nb O O O O Eu O Nb O O Nb O Nb O O O Eu Eu Eu O O", "tags": "100010111110100100110000101010101110111100001000010111000110101000100110121112112212122212122221121221112221121211222221211111121211212222111122111111111111111111111111", "positions_angstrom": [[10.168, 0.009, 10.264], [2.773, 7.508, 6.351], [5.548, 6.995, 7.155], [3.584, 1.217, 8.096], [2.64, 2.275, 10.397], [3.217, 6.475, 8.861], [10.181, 4.872, 10.879], [2.39, 2.421, 13.049], [4.441, 8.341, 11.856], [4.321, 9.936, 11.803], [7.721, 2.658, 9.384], [2.497, 7.604, 7.95], [1.956, 0.869, 13.326], [8.548, 8.969, 6.193], [0.393, 4.509, 6.93], [10.215, 8.742, 12.31], [6.854, 7.806, 7.667], [10.115, 5.268, 9.293], [3.801, 1.412, 9.674], [5.777, 0.022, 12.199], [9.142, 8.653, 8.763], [6.147, 5.694, 6.394], [2.276, 0.732, 5.964], [8.913, 0.657, 7.73], [0.938, 3.938, 11.243], [10.33, 0.14, 5.586], [2.971, 1.022, 17.353], [8.212, 4.478, 7.637], [9.944, 10.272, 11.869], [4.796, 1.503, 5.814], [8.902, 4.187, 11.575], [2.027, 4.667, 6.883], [3.203, 6.538, 10.492], [8.455, 0.043, 12.396], [5.175, 2.162, 10.073], [0.05, 9.358, 9.184], [6.206, 3.308, 9.619], [3.166, 10.401, 12.858], [3.87, 10.434, 10.331], [1.965, 7.526, 12.431], [6.69, 4.342, 7.094], [7.545, 0.778, 5.47], [4.416, 7.71, 6.199], [2.776, 3.269, 6.474], [7.158, 0.649, 11.65], [5.593, 3.934, 8.236], [2.401, 5.958, 5.916], [9.656, 5.201, 7.745], [9.346, 6.672, 7.134], [7.176, 2.208, 12.021], [8.824, 0.057, 6.198], [2.375, 3.312, 11.623], [0.639, 7.674, 11.536], [0.891, 8.244, 10.039], [1.202, 10.078, 6.291], [2.55, 5.073, 8.372], [4.798, 6.534, 8.515], [10.338, 6.292, 11.629], [3.479, 4.375, 12.067], [6.364, 1.635, 6.227], [6.408, 4.373, 10.823], [6.475, 1.238, 7.809], [7.389, 3.817, 12.019], [3.366, 1.736, 6.58], [7.773, 1.135, 8.792], [0.888, 9.844, 7.882], [3.47, 7.039, 12.052], [8.456, 7.984, 7.459], [6.737, 3.186, 5.982], [4.02, 6.539, 13.568], [7.393, 0.234, 10.078], [1.851, 8.677, 5.698], [4.665, 3.535, 20.223], [4.602, 2.249, 24.104], [9.843, 4.468, 20.861], [7.964, 3.692, 20.415], [1.173, 8.314, 20.414], [2.851, 1.1, 24.528], [1.067, 9.696, 18.983], [6.52, 0.534, 17.118], [2.849, 10.166, 23.001], [6.355, 10.165, 22.999], [6.278, 7.556, 19.923], [4.602, 3.502, 22.523], [3.882, 6.762, 16.834], [6.354, 8.792, 24.469], [9.852, 8.791, 24.481], [8.113, 8.754, 22.518], [5.136, 2.282, 18.435], [2.85, 6.353, 24.53], [0.795, 1.797, 19.593], [4.602, 0.777, 22.714], [9.85, 4.911, 23.005], [8.102, 6.03, 22.71], [6.353, 1.1, 24.528], [2.787, 9.822, 20.925], [7.95, 8.522, 20.483], [4.602, 7.499, 24.101], [2.875, 6.035, 18.45], [1.094, 8.753, 22.518], [8.104, 3.504, 22.521], [8.883, 1.754, 14.795], [6.399, 10.002, 20.922], [6.337, 4.757, 20.927], [1.101, 0.781, 22.712], [2.849, 4.913, 23.008], [4.601, 6.027, 22.715], [1.252, 3.736, 20.122], [4.794, 5.19, 18.797], [6.354, 3.541, 24.476], [4.605, 10.236, 19.082], [8.104, 0.78, 22.709], [1.523, 0.56, 14.833], [2.398, 4.376, 15.424], [1.101, 3.502, 22.525], [2.848, 8.793, 24.469], [6.352, 6.352, 24.528], [8.104, 2.247, 24.103], [6.352, 4.914, 23.005], [3.769, 7.928, 15.285], [4.603, 8.752, 22.518], [2.942, 4.755, 20.812], [9.629, 7.507, 20.139], [6.429, 0.915, 19.24], [6.29, 2.316, 20.678], [9.78, 9.937, 20.917], [8.369, 1.959, 19.346], [8.104, 7.499, 24.101], [1.159, 6.321, 19.691], [9.848, 3.539, 24.479], [9.83, 0.516, 19.217], [2.639, 0.661, 19.293], [1.098, 7.5, 24.102], [6.574, 4.771, 16.469], [9.849, 6.348, 24.53], [9.852, 10.161, 23.003], [9.852, 1.096, 24.53], [1.1, 6.028, 22.714], [4.69, 8.737, 20.405], [9.5, 9.38, 15.136], [2.309, 4.067, 18.274], [9.912, 6.116, 18.619], [2.852, 3.542, 24.48], [1.101, 2.246, 24.107], [6.483, 7.55, 17.079], [3.076, 2.264, 20.371], [1.932, 8.203, 15.26], [10.187, 0.667, 15.472], [8.002, 9.79, 18.939], [1.117, 6.198, 17.195], [9.628, 0.278, 17.228], [3.161, 7.651, 19.704], [4.081, 4.15, 14.146], [4.521, 9.772, 15.684], [6.339, 5.914, 17.888], [0.538, 0.737, 12.537], [0.439, 2.383, 16.358], [4.679, 0.998, 16.575], [7.017, 4.318, 13.502], [0.997, 4.093, 16.633], [9.96, 4.932, 15.58], [7.914, 5.306, 18.858], [4.771, 2.29, 15.279], [8.132, 3.769, 15.287], [0.076, 7.262, 15.524], [7.909, 9.221, 16.799], [9.26, 7.454, 17.241], [10.368, 4.159, 18.398]]}, "structure_after_r2SCAN": {"cell_angstrom": [10.5, 10.5, 30.0], "elements": "O Si Si O O Si Si O O Si O O Si O O O O O Si O O O O O O O O O Si O O Si O O O Si Si O O O Si O O O Si O O Si O O Si Si Si O Si O O O O Si O O Si Si Si O Si Si O O O O Hf Hf O Hf Hf O O O Hf Hf O O O O O O O O O O Hf O O O Hf Hf Hf O O O O O O Hf O Hf O O O O O O O O O Hf Hf Hf O O O Hf O O O Hf O O Hf Hf Hf O O Hf O O Hf O O Hf O Hf O O O Nb O O O O Eu O Nb O O Nb O Nb O O O Eu Eu Eu O O", "tags": "100010111110100100110000101010101110111100001000010111000110101000100110121112112212122212122221121221112221121211222221211111121211212222111122111111111111111111111111", "positions_angstrom": [[10.216, 0.015, 10.279], [2.773, 7.508, 6.351], [5.548, 6.995, 7.155], [3.584, 1.217, 8.096], [2.819, 2.754, 10.258], [3.217, 6.475, 8.861], [10.117, 4.972, 10.894], [2.474, 2.615, 12.815], [4.094, 8.369, 11.801], [4.161, 9.957, 11.781], [7.76, 2.657, 9.366], [2.497, 7.604, 7.95], [1.968, 1.134, 13.242], [8.548, 8.969, 6.193], [0.393, 4.509, 6.93], [10.432, 8.845, 12.394], [6.854, 7.806, 7.667], [10.115, 5.268, 9.293], [3.776, 1.567, 9.666], [5.707, -0.085, 12.085], [9.142, 8.653, 8.763], [6.147, 5.694, 6.394], [2.276, 0.732, 5.964], [8.913, 0.657, 7.73], [1.015, 4.282, 11.287], [10.33, 0.14, 5.586], [2.79, 1.359, 17.079], [8.212, 4.478, 7.637], [9.97, 10.321, 11.891], [4.796, 1.503, 5.814], [8.949, 4.085, 11.568], [2.027, 4.667, 6.883], [3.131, 6.567, 10.445], [8.428, -0.059, 12.321], [5.248, 2.111, 10.048], [0.05, 9.358, 9.184], [6.24, 3.293, 9.604], [3.104, 10.549, 12.882], [3.636, 10.633, 10.394], [1.828, 7.173, 12.477], [6.69, 4.342, 7.094], [7.545, 0.778, 5.47], [4.416, 7.71, 6.199], [2.776, 3.269, 6.474], [7.108, 0.576, 11.615], [5.593, 3.934, 8.236], [2.401, 5.958, 5.916], [9.656, 5.201, 7.745], [9.346, 6.672, 7.134], [7.143, 2.141, 11.987], [8.824, 0.057, 6.198], [2.471, 3.681, 11.575], [0.608, 7.643, 11.544], [0.88, 8.239, 10.058], [1.202, 10.078, 6.291], [2.55, 5.073, 8.372], [4.798, 6.534, 8.515], [10.03, 6.448, 11.559], [3.464, 4.866, 12.166], [6.364, 1.635, 6.227], [6.446, 4.346, 10.814], [6.475, 1.238, 7.809], [7.419, 3.743, 12.007], [3.366, 1.736, 6.58], [7.773, 1.135, 8.792], [0.888, 9.844, 7.882], [3.402, 6.835, 12.087], [8.456, 7.984, 7.459], [6.737, 3.186, 5.982], [4.167, 6.762, 13.624], [7.396, 0.209, 10.043], [1.851, 8.677, 5.698], [4.514, 3.795, 19.915], [4.432, 2.56, 23.72], [9.648, 4.781, 20.509], [7.798, 4.024, 20.038], [0.955, 8.645, 20.06], [2.681, 1.411, 24.144], [0.894, 10.02, 18.628], [6.489, 0.955, 16.892], [2.679, 10.477, 22.617], [6.185, 10.476, 22.615], [6.082, 7.931, 19.388], [4.432, 3.812, 22.138], [3.955, 7.022, 16.865], [6.184, 9.103, 24.085], [9.682, 9.102, 24.096], [7.943, 9.064, 22.134], [4.979, 2.573, 18.181], [2.68, 6.664, 24.145], [0.607, 2.105, 19.227], [4.432, 1.088, 22.329], [9.68, 5.222, 22.621], [7.932, 6.34, 22.325], [6.183, 1.411, 24.143], [2.628, 10.161, 20.556], [7.762, 8.822, 20.1], [4.432, 7.81, 23.717], [2.732, 6.274, 18.354], [0.924, 9.064, 22.134], [7.934, 3.814, 22.136], [8.679, 2.02, 14.359], [6.229, 10.287, 20.552], [6.204, 5.082, 20.564], [0.931, 1.091, 22.328], [2.678, 5.223, 22.623], [4.43, 6.338, 22.33], [1.024, 4.015, 19.79], [4.647, 5.38, 18.543], [6.183, 3.852, 24.091], [4.447, 10.553, 18.692], [7.934, 1.091, 22.325], [1.526, 1.033, 14.772], [2.49, 4.588, 15.23], [0.931, 3.813, 22.141], [2.678, 9.103, 24.085], [6.182, 6.662, 24.144], [7.934, 2.558, 23.719], [6.182, 5.224, 22.62], [3.998, 8.142, 15.236], [4.433, 9.063, 22.134], [2.752, 5.098, 20.41], [9.398, 7.803, 19.738], [6.325, 1.231, 18.952], [6.166, 2.635, 20.375], [9.631, 10.204, 20.546], [8.228, 2.261, 19.037], [7.933, 7.81, 23.716], [0.941, 6.666, 19.382], [9.678, 3.85, 24.095], [9.662, 0.802, 18.849], [2.437, 1.002, 18.98], [0.928, 7.811, 23.718], [6.15, 4.998, 16.016], [9.679, 6.658, 24.146], [9.682, 10.472, 22.619], [9.682, 1.407, 24.146], [0.929, 6.339, 22.33], [4.501, 9.083, 20.019], [9.505, 9.732, 14.795], [2.122, 4.34, 18.01], [9.75, 6.46, 18.217], [2.682, 3.853, 24.096], [0.931, 2.557, 23.723], [6.321, 7.776, 16.334], [2.878, 2.588, 20.06], [2.169, 8.463, 15.151], [10.078, 1.066, 15.105], [7.873, 10.09, 18.58], [1.096, 6.509, 16.928], [9.477, 0.689, 16.872], [2.966, 7.963, 19.469], [4.528, 4.486, 14.264], [4.65, 9.996, 15.546], [6.032, 6.241, 17.421], [0.452, 0.913, 12.572], [-0.015, 2.936, 15.904], [4.571, 1.245, 16.402], [6.99, 4.346, 13.435], [0.977, 4.504, 16.297], [9.946, 5.447, 15.248], [7.696, 5.607, 18.332], [4.695, 2.406, 14.991], [8.273, 4.005, 15.305], [0.162, 7.697, 15.112], [7.744, 9.555, 16.342], [9.2, 7.844, 16.866], [10.185, 4.509, 18.068]]}, "run_times": ["melt and quench of 2 cells with the learned potential PET-MAD, 64 runs (168 atoms): 2,501 to 6,194 s each on 4 vCPUs (AMD EPYC, Intel Xeon).", "r²SCAN relaxation in VASP, 128 runs (168 atoms): 1,434 to 18,487 s each on 16 vCPUs (AMD EPYC, Intel Xeon).", "HSE06 single point in VASP, 4 runs (168 atoms): 1,682 to 2,807 s each on 16 vCPUs (AMD EPYC, Intel Xeon)."]}